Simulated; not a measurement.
{"formula": "Na3ThPu2Se6", "space_group": "C2/m", "property": "magnetic ground state among collinear orders", "method": {"name": "r²SCAN+rVV10", "program": "dft", "known_error": "On compounds of Ce, Yb and the actinides in our tests, it told rightly whether a magnet has a net moment or is an antiferromagnet in 29 of 41, and gave moments to 30 of 43 that have no magnetic order."}, "notes": ["The moments are spins alone, and a site's is that within a sphere whose radius is about 0.4 of its atom's shortest bond.", "A label such as Se1 counts that element's sites, in the structure's order.", "The values with spin–orbit coupling rest on a further run, with no atom moved and the spins started along c. All the others leave it out. A small change in an actinide's spin doesn't show that the coupling matters little.", "The polarisation is averaged over about 0.1 eV.", "A partly filled 5f shell has several states in r²SCAN, and a calculation can end in one that is up to 0.1 eV per atom above the lowest, with another gap and another ranking of the magnetic orders. In our tests, r²SCAN's volumes for metals with moments on plutonium ran from 6% too small to 10% too large.", "The moments on plutonium are the spins alone, without the orbital moment, which opposes the spin and is usually as large or larger. The real moments on plutonium, and their order, may be quite different, and in many such metals they vanish. With five 5f electrons plutonium's real moment is about 1 μB at most, and with six it is zero, so a larger spin here doesn't mean a larger real moment.", "r²SCAN+rVV10 can give a metal moments that are too large, or that the real one lacks, and can choose the wrong order."], "caution": "Some of these results are doubtful; see the notes after them.", "values": {"magnetic_order": "ferromagnetic", "kind_of_order_is_decided_in_this_method": false, "net_moment_μB_per_formula_unit": 11.0, "magnetisation_T": 0.4, "site_moments_μB": {"Th": 0.07, "Pu": 5.11, "Se1": -0.04, "Se2": -0.03}, "spin_polarisation_at_fermi_level_percent": 100, "whole_band_gap_of_the_insulating_spin_eV": 2.91, "with_spin_orbit": {"sizes_of_spin_moments_μB": {"Pu": 4.9}, "net_spin_moment_μB_per_formula_unit": 10.69}, "without_it_on_the_same_k_points": {"sizes_of_spin_moments_μB": {"Pu": 5.11}, "net_spin_moment_μB_per_formula_unit": 11.0}, "list_of_orders": [{"order": "parallel spins", "energy_meV_per_magnetic_atom": 0}, {"order": "spins opposed in none of the Pu–Pu pairs at 4.25 Å and all at 7.27 Å", "energy_meV_per_magnetic_atom": 0.4}, {"order": "spins opposed in 1/3 of the Pu–Pu pairs at 4.25 Å and 3/4 at 7.27 Å", "energy_meV_per_magnetic_atom": 12.8}, {"order": "spins opposed in 1/3 of the Pu–Pu pairs at 4.25 Å and 1/4 at 7.27 Å", "energy_meV_per_magnetic_atom": 14.1}, {"order": "spins opposed in all of the Pu–Pu pairs at 4.25 Å and half at 7.27 Å", "energy_meV_per_magnetic_atom": 34}]}, "structure": {"cell": {"a": 7.348, "b": 12.794, "c": 7.272, "beta": 109.82}, "sites": [["Na", "2a", 0, 0, 0], ["Na", "4g", 0, 0.3314, 0], ["Th", "2d", 0, 0.5, 0.5], ["Pu", "4h", 0, 0.1666, 0.5], ["Se", "4i", 0.2501, 0, 0.7386], ["Se", "8j", 0.2439, 0.336, 0.74]], "relaxed_in": "r²SCAN+rVV10", "starting_structure": "a calculated one from the Alexandria database"}, "ground_state": {"method": "r²SCAN+rVV10", "program": "dft", "energy_above_hull_meV_per_atom": 8}, "notes_on_the_results": {"notes": ["By their coarse meshes of k-points, the list's energies can be several meV off.", "The magnetic order is undecided, since the lowest states are too close to rank with confidence. One of them has opposed spins and no net moment, and the values are for another.", "This is the lowest state found from 12 collinear starts. The list's distances and energies, per Pu, are from rougher runs with fewer k-points, on the structure relaxed from parallel spins. With the full k-points, and relaxed only where that promised a gain, the best other state lies 2.1 meV per Pu higher. The list leaves out further states, from +14.4 up.", "The ground state's Fermi level lies about 0.1 eV above a gap of about 0.3 eV, with 1 electron between them for every 12 atoms. It is a half-metal, with its gap in the minority spin. DFT can miss strong correlation in the 5f bands of plutonium, so the real states at the Fermi level may be quite different."]}}